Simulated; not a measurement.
{"material": "amorphous Ge₂₇Te₇₃", "family": "selector and phase-change alloys", "design": {"base": "Te", "second": "Ge", "second_percent": 27, "third": null, "third_percent": 0, "fourth": null, "fourth_percent": 0}, "nominal_atomic_percent": {"Ge": 27.0, "Te": 73.0}, "method": "One cell of this glass, which learned potentials quenched from the melt and DFT then relaxed. One cell's values scatter about the glass's. The melts were cooled under a load, which was chosen to bring six trial glasses near their measured densities. So fast a quench leaves more disorder than a real glass has, and the composition may really crystallise or unmix. VASP then calculated the cells in r²SCAN+rVV10 at one k-point, without spin. A cell counts as relaxed if no force is over 0.15 eV/Å. A learned potential proposes how the ions follow a strain or a field, and directions in which it slides are pinned. That can leave one cell's modulus a fifth too high. The moduli are Voigt's averages, an upper bound. Neighbours are counted within 0.4 Å of the sum of their covalent radii but not across four-membered rings, and their means are over the atoms. The mean bond length averages each kind of bond's median. The formation energy is from the elements' crystals and molecules, whose runs had their own cutoff and k-meshes, with no correction. The electrons' responses are plain r²SCAN's. The spectrum is of independent electrons on a finer mesh, with the empty bands raised by HSE06's shift. Tauc's line is fitted where α is 100,000 to 400,000 per cm. The index is at 1550 nm, from that spectrum alone. The index leaves out the defects' absorption, below the Tauc gap or under 0.25 eV in r²SCAN. A nearly gapless cell's index can be a fifth from the others'.", "check_against_measurements": {"summary": "Against measurements on chalcogenide films and glasses, this method's mean error, and its root-mean-square error in a change, were: density 3% low and 4% (32 cases, and 1 with no value); Young's modulus 14% low and 20% (32 cases); index 7% high and 11% (18 cases); dielectric constant κ 4% high and 24% (8 cases, and 2 with no value); Tauc gap 22% low and 29% (27 cases). Over amorphous materials of all sorts, they were 1% high and 2% for 50 bond lengths, and 1% high and 13% for 53 coordination numbers. Between like materials the Tauc gap did no better than predicting no change. There were too few cases to judge dielectric constant κ. No formation energy or thermal conductivity was compared.", "properties": {"density": {"bar": "met", "least_change_taken_as_resolved": "10%"}, "Young's modulus": {"bar": "missed, with an error in a change of 20%, against a bar of 13% and 44% for predicting no change", "least_change_taken_as_resolved": "22%"}, "refractive index": {"bar": "missed, with an error in a change of 11%, against a bar of 3.5% and 22% for predicting no change", "least_change_taken_as_resolved": "13%"}, "mean bond length": {"bar": "missed, with an error in a change of 2.7% among films, against a bar of 2% and 22% for predicting no change", "least_change_taken_as_resolved": "4%"}, "mean coordination number": {"bar": "missed, with an error in a change of 13% (15% among films), against a bar of 10% and 69% for predicting no change", "least_change_taken_as_resolved": "17%"}}, "failed": {"Tauc gap, between like materials": "an error in a change of 29%, against a bar of 9% and 24% for predicting no change"}}, "atoms_in_the_cell": {"Ge": 27, "Te": 73}, "density_g_per_cm3": 5.33, "youngs_modulus_gpa": 19.368, "mean_coordination": 2.72, "mean_bond_length_angstrom": 2.706, "formation_energy_ev_per_atom": 0.066, "static_dielectric_constant": 31.084, "refractive_index": 4.497, "tauc_gap_ev": 0.459, "bulk_modulus_gpa": 15.859, "shear_modulus_gpa": 7.47, "electronic_dielectric_constant": 18.703, "hse06_gap_between_levels_at_gamma_ev": 0.681, "failures": [], "structure_from_the_learned_potential": {"cubic_cell_side_angstrom": 15.062, "positions_angstrom": {"Ge": [[5.139, 4.929, 6.398], [9.343, 11.619, 1.22], [11.004, 11.584, 10.621], [6.592, 0.69, 1.03], [4.873, 6.398, 2.561], [14.52, 0.766, 7.15], [6.995, 1.381, 7.847], [12.31, 14.082, 2.058], [0.117, 13.522, 11.165], [11.445, 5.07, 9.925], [8.091, 11.185, 7.691], [6.626, 5.944, 9.802], [0.24, 6.12, 10.474], [3.148, 9.31, 4.136], [7.849, 3.798, 9.962], [5.598, 12.062, 0.568], [14.024, 8.141, 5.651], [14.194, 1.829, 0.251], [11.866, 8.379, 12.95], [12.42, 11.054, 4.034], [8.298, 5.736, 13.268], [2.599, 14.006, 7.974], [14.898, 11.325, 7.872], [6.546, 8.52, 5.246], [5.655, 11.522, 7.835], [13.487, 5.333, 14.018], [7.228, 4.268, 14.972]], "Te": [[7.494, 6.053, 5.867], [0.803, 2.535, 5.75], [5.167, 2.371, 5.983], [12.337, 10.024, 6.429], [5.437, 11.076, 10.385], [2.291, 11.857, 9.41], [13.409, 1.419, 2.771], [10.995, 6.637, 4.124], [11.317, 7.749, 10.504], [11.597, 4.058, 4.888], [8.709, 10.466, 13.928], [2.998, 11.511, 13.098], [3.095, 6.622, 0.674], [13.305, 13.992, 13.219], [11.268, 4.81, 0.242], [4.61, 9.341, 6.814], [11.89, 10.976, 13.159], [4.503, 2.219, 1.408], [9.972, 7.357, 14.665], [6.381, 14.029, 14.162], [13.571, 7.405, 3.178], [2.722, 1.403, 9.074], [0.32, 4.145, 0.294], [13.291, 6.062, 7.12], [10.018, 13.815, 11.763], [11.915, 0.993, 6.914], [7.314, 5.545, 2.146], [5.723, 8.857, 2.767], [1.827, 2.201, 13.022], [9.723, 13.145, 7.541], [7.951, 7.682, 8.38], [8.349, 14.444, 9.584], [10.243, 13.953, 0.436], [4.258, 5.497, 8.787], [13.581, 4.371, 11.502], [0.243, 11.352, 12.89], [4.821, 3.669, 14.156], [1.254, 9.114, 6.252], [1.472, 8.554, 1.976], [8.145, 10.091, 10.176], [6.175, 1.939, 10.467], [14.511, 8.605, 10.192], [0.565, 13.588, 6.236], [0.69, 5.267, 8.029], [6.223, 6.907, 12.186], [14.78, 1.444, 9.653], [3.395, 5.752, 4.641], [8.539, 2.038, 14.994], [2.247, 8.836, 9.955], [14.967, 11.32, 3.477], [11.4, 13.405, 4.385], [3.488, 12.025, 3.988], [8.771, 9.821, 5.59], [1.168, 0.209, 14.926], [7.792, 2.441, 4.309], [5.95, 9.945, 14.179], [14.27, 12.617, 1.065], [12.23, 1.531, 13.647], [2.339, 5.634, 11.89], [2.841, 8.548, 12.643], [14.104, 7.815, 14.142], [3.093, 12.153, 1.234], [10.309, 2.666, 2.856], [13.165, 12.824, 9.501], [3.138, 0.148, 11.543], [7.254, 14.921, 3.431], [1.187, 1.219, 3.331], [9.724, 3.998, 11.825], [4.981, 13.841, 6.862], [11.056, 9.832, 2.135], [7.136, 11.883, 2.692], [8.914, 3.381, 7.681], [11.858, 1.657, 9.599]]}}, "structure_relaxed_by_dft": {"cubic_cell_side_angstrom": 15.202, "positions_angstrom": {"Ge": [[5.313, 5.063, 6.496], [9.357, 11.775, 1.222], [11.214, 11.511, 10.787], [6.528, 0.788, 1.066], [5.047, 6.406, 2.608], [14.719, 0.734, 7.197], [7.092, 1.454, 8.191], [12.471, 14.126, 2.35], [15.187, 13.529, 11.288], [11.546, 5.333, 10.064], [8.167, 11.486, 7.731], [6.781, 6.2, 9.9], [0.331, 6.101, 10.542], [3.208, 9.185, 4.04], [7.961, 4.047, 10.086], [5.506, 12.204, 0.412], [14.123, 8.127, 5.816], [14.201, 1.83, 0.225], [11.815, 8.433, 13.318], [12.623, 10.948, 4.051], [8.428, 5.946, 13.473], [2.657, 14.01, 7.899], [14.944, 11.238, 7.974], [6.717, 8.662, 5.237], [5.723, 11.694, 7.79], [13.682, 5.3, 14.119], [7.289, 4.411, 15.098]], "Te": [[7.671, 6.184, 5.979], [0.916, 2.378, 5.661], [5.314, 2.445, 6.32], [12.515, 10.095, 6.646], [5.389, 11.351, 10.342], [2.396, 11.928, 9.402], [13.33, 1.483, 2.777], [11.062, 6.668, 4.201], [11.445, 7.974, 10.805], [11.673, 4.091, 5.002], [8.731, 11.114, 13.902], [2.928, 11.618, 12.974], [3.279, 6.521, 0.679], [13.151, 14.406, 13.009], [11.611, 4.387, 0.156], [4.732, 9.537, 6.701], [12.129, 11.048, 13.35], [4.486, 2.363, 1.467], [9.902, 7.547, 14.951], [6.211, 14.325, 14.277], [13.6, 7.48, 3.325], [2.768, 1.22, 9.047], [0.448, 4.018, 0.09], [13.505, 5.985, 7.274], [10.411, 13.837, 12.062], [12.116, 0.963, 6.907], [7.392, 5.295, 2.333], [5.871, 8.905, 2.744], [1.934, 1.925, 13.079], [9.764, 13.52, 7.652], [8.086, 7.96, 8.464], [8.796, 14.843, 9.867], [10.401, 14.138, 0.749], [4.433, 5.778, 8.837], [13.687, 4.436, 11.54], [0.119, 11.37, 13.038], [4.863, 3.748, 14.333], [1.224, 9.164, 6.218], [1.547, 8.383, 1.919], [8.194, 10.358, 10.209], [6.232, 2.288, 10.698], [14.715, 8.604, 10.322], [0.483, 13.588, 6.362], [0.806, 5.254, 8.071], [6.335, 7.038, 12.308], [14.97, 1.487, 9.673], [3.552, 5.779, 4.704], [8.49, 2.093, 15.127], [2.302, 8.865, 10.032], [0.111, 11.287, 3.57], [11.796, 13.386, 4.722], [3.057, 11.95, 3.759], [8.84, 10.178, 5.58], [0.713, 15.119, 14.738], [7.909, 2.335, 4.586], [6.215, 10.112, 14.244], [14.309, 12.579, 1.261], [12.099, 1.91, 13.911], [2.262, 5.63, 12.172], [2.92, 8.648, 12.715], [14.116, 7.81, 14.405], [2.957, 11.857, 0.79], [10.317, 2.731, 2.979], [13.233, 12.854, 9.54], [3.4, 0.094, 11.528], [7.279, 15.072, 3.446], [0.938, 0.895, 3.356], [9.804, 4.216, 11.965], [4.966, 13.893, 6.627], [10.905, 9.888, 2.195], [7.035, 12.058, 2.56], [8.964, 3.454, 7.79], [12.082, 2.03, 9.465]]}}, "run_times": ["melt and quench on a learned NEP in LAMMPS, and an anneal on PET-MAD-S 1.6, 6 runs (100 atoms): 964 to 1,213 s each on 4 vCPUs (AMD EPYC).", "r²SCAN+rVV10 relaxation in VASP, 6 runs (100 atoms): 458 to 2,765 s each on 16 vCPUs (AMD EPYC, Intel Xeon).", "r²SCAN response to a field in VASP, 2 runs (100 atoms): 1,487 to 1,848 s each on 16 vCPUs (Intel Xeon).", "r²SCAN+rVV10 force constants in VASP, 2 runs (100 atoms): 672 to 897 s each on 16 vCPUs (AMD EPYC).", "r²SCAN+rVV10 elastic constants in VASP, 5 runs (100 atoms): 918 to 1,917 s each on 16 vCPUs (AMD EPYC, Intel Xeon).", "HSE06 levels in VASP, 4 runs (100 atoms): 189 to 236 s each on 16 vCPUs (AMD EPYC, Intel Xeon).", "r²SCAN optical spectrum in VASP, 4 runs (100 atoms): 505 to 1,231 s each on 16 vCPUs (AMD EPYC, Intel Xeon).", "r²SCAN response to a field in VASP, with no result, 2 runs: 80 to 84 s each on 16 vCPUs (AMD EPYC, Intel Xeon).", "r²SCAN+rVV10 elastic constants in VASP, with no result: 212 s on 16 vCPUs (Intel Xeon)."]}